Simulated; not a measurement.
{"formula": "SrScAsH2", "space_group": "Cmcm", "property": "orbital make-up of the electronic states", "method": {"name": "r²SCAN, with Löwdin's projections of the states", "program": "our DFT code", "known_error": "In our tests on 61 crystals, our DFT code and VASP agreed within 0.05 eV on a centre and 1 point on a share nine times in ten, but another choice of orbitals often changes a share by 10 to 60% of itself, and typically moves a centre by 0.1 eV, or by 0.3 for an early metal's d and 0.7 for a metal's p."}, "notes": ["Our DFT code projects the states on free atoms' orbitals, made orthogonal by Löwdin's method, and our own script averages over energy, so counts and shares are approximate.", "A shell's centre is the mean energy of the middle 80% of its filled states, over all its element's atoms, and its marks are the means around their 10% and 90% points. Its count includes its share of the bonds, so a formally empty shell has one too.", "Energies are from the Fermi level, and states are counted down to −12 eV, or −17 for Sc 3d, As 4s and As 4p. A shell may have gaps between its marks, so its centre is a mean and needn't be a level. Weight in a distant band can pull a mark far out, and the centre too.", "Densities of states are of both spins, and are converged to about 5%, except beside narrow peaks and in dips. Those at the Fermi level are averaged over about 0.1 eV, so beside a steep edge they take in its tail.", "The rest of the states lies in shells that aren't named, such as most elements' outer s, or in no orbital, as between the atoms. Most metals' empty p shells aren't projected on, so their neighbours' counts and shares take in part of that weight.", "The empty d shell of Sr is projected on for the shares, and not for the counts.", "The d shells of Sr and Sc are wide enough to take in part of the neighbours' states, so their weight in the filled states and at the Fermi level can be too high."], "caution": "The crystal's structure or ground state is in some doubt; see the notes after the results.", "values": {"filled_shells": {"Sc 3d": {"electrons_per_atom": 1.7, "centre_eV": -2.69, "lower_mark_eV": null, "upper_mark_eV": -1.5}, "As 4s": {"electrons_per_atom": 1.6, "centre_eV": -10.57, "lower_mark_eV": -11.1, "upper_mark_eV": -9.7}, "As 4p": {"electrons_per_atom": 4.3, "centre_eV": -2.37, "lower_mark_eV": -4.0, "upper_mark_eV": -1.4}, "H 1s": {"electrons_per_atom": 1.5, "centre_eV": -3.84, "lower_mark_eV": -5.0, "upper_mark_eV": -2.5}}, "states_at_the_fermi_level_per_eV_per_atom": 0.005, "mean_states_per_eV_per_atom_in_ranges_from_the_fermi_level": {"−1.5 to 0 eV": 0.092, "−0.3 to 0 eV": 0.009, "0 to 0.3 eV": 0.007, "0 to 1.5 eV": 0.24}, "shares_at_the_fermi_level_percent": {"As 4p": 48, "Sc 3d": 42, "H 1s": 4, "Sr 4d": 3, "the rest": 3}, "states_at_the_fermi_level_per_eV_per_atom_of_its_element": {"Sr 4d": 0.001, "Sc 3d": 0.01, "As 4s": 0.0, "As 4p": 0.011, "H 1s": 0.001}}, "structure": {"cell": {"a": 3.881, "b": 11.966, "c": 7.352}, "sites": [["Sr", "4c", 0, 0.2692, 0.25], ["Sc", "4a", 0, 0, 0], ["As", "4c", 0, 0.5442, 0.25], ["H", "8f", 0, 0.1669, 0.5578]], "relaxed_in": "r²SCAN", "starting_structure": "a calculated one from the Alexandria database"}, "ground_state": {"method": "r²SCAN", "program": "our DFT code", "energy_above_hull_meV_per_atom": 0, "magnetic_order": "none"}, "notes_on_the_results": {"notes": ["Part of Sc 3d lies far down, among the s bands, which pull its lower mark down to −6.6 eV, so that isn't given as a value.", "Within 1.5 eV of the Fermi level the density of states, per eV and atom and averaged over about 0.1 eV, is highest (0.56) at +1.20 eV. Within 1.5 eV of the Fermi level it is lowest (0.003) at +0.05 eV.", "The remaining notes are on the crystal's structure and ground state.", "The ground state's bands, in r²SCAN, touch or overlap only slightly, and that functional can close a real gap."]}, "run_times": {"this_property": ["Our DFT code, r²SCAN single point with density of states, 2 runs (10 atoms, 500 k-points, 2,916-point k-mesh for the density of states): 18 to 21 s each on 16 vCPUs (AMD EPYC).", "Of these, the runs added for the analysis of the shells (methods run: r²SCAN) used 4.8 vCPU-minutes.", "Of these, the runs added for the analysis of the Fermi level (methods run: r²SCAN) used 5.6 vCPU-minutes.", "A calculation may also rest on runs that weren't added for it."]}}